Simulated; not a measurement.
{"formula": "Mg2Si", "space_group": "Fm-3m", "property": "the elastic constants, and the bulk, shear and Young's moduli", "method": {"name": "small strains, starting from the crystal as relaxed in rVV10", "program": "VASP 6.6.1", "run_in": "rVV10", "as_run": ["VASP strained the relaxed crystal, in rVV10."], "in_general": "The cell is strained slightly along each independent direction, its atoms are relaxed, and the elastic constants are read from the stresses, in the ground state's own method and magnetic order. The moduli are Hill's means for a dense polycrystal at 0 K. They say how a perfect crystal gives at first, and nothing of when it yields or breaks. Our DFT code, VASP or ABINIT gives the forces and stresses, and our own scripts fit the constants to them. Outside our DFT code they also relax the atoms, and they correct VASP's stress for its cutoff."}, "notes": ["VASP strained the relaxed crystal, in rVV10."], "structure": {"cell": {"a": 6.359}, "sites": [["Mg", "8c", 0.25, 0.25, 0.25], ["Si", "4a", 0, 0, 0]], "relaxed_in": "rVV10", "starting_structure": "a measured one from the Crystallography Open Database"}, "values": {"bulk_modulus_in_GPa": 53, "shear_modulus_in_GPa": 45, "Young's_modulus_in_GPa": 106}, "notes_on_the_results": {"notes": ["Elastic constants in GPa (atoms relaxed under strains of about 1%): C₁₁ = 114, C₁₂ = 22.8, C₄₄ = 44.7.", "A polycrystal, by Hill's mean: bulk modulus 53.3 GPa, shear modulus 45.1 GPa, Young's modulus 106 GPa, Poisson's ratio 0.17."]}, "run_times": {"this_calculation": ["The learned potential PET-OMat, finite-difference Hessian to precondition DFT's relaxation, 2 runs (3 atoms): 8 to 9 s each on 4 vCPUs (AMD EPYC).", "VASP, rVV10 relaxation in a fixed cell for the elastic constants, 2 runs (3 atoms, 17×17×17 k-mesh): 2.4 min (3 steps) and 5.4 min (2 steps) on 16 vCPUs (AMD EPYC).", "Together these used 2.1 vCPU-hours."]}}